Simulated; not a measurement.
{"formula": "Sn5Te4S", "space_group": "R3m", "property": "dielectric response", "method": {"name": "r²SCAN perturbation theory for the field, and r²SCAN+rVV10 finite displacements for the vibrations, at 0 K", "program": "dft", "known_error": "In our tests against measurements, in r²SCAN, electronic permittivities were typically 5% off (81 crystals)."}, "caution": "Some of these results are doubtful; see the notes after them.", "structure": {"cell": {"a": 4.398, "c": 53.9}, "sites": [["Sn", "3a", 0, 0, 0], ["Sn", "3a", 0, 0, 0.1944], ["Sn", "3a", 0, 0, 0.3886], ["Sn", "3a", 0, 0, 0.5972], ["Sn", "3a", 0, 0, 0.7915], ["Te", "3a", 0, 0, 0.0882], ["Te", "3a", 0, 0, 0.2967], ["Te", "3a", 0, 0, 0.4911], ["Te", "3a", 0, 0, 0.8939], ["S", "3a", 0, 0, 0.6918]], "relaxed_in": "r²SCAN+rVV10", "starting_structure": "a calculated one, made by putting other elements into a structure from the Materials Project or the Crystallography Open Database and relaxing it with the learned potential PET-OMat"}, "values": {"static_permittivity": null, "electronic_permittivity": null, "ionic_permittivity": null, "refractive_index": null, "principal_refractive_indices": null, "birefringence": null, "reflectance_below_the_gap": null, "electronic_polarisability_Å3_per_formula_unit": null, "static_permittivity_tensor": null, "electronic_permittivity_tensor": null, "born_charges_e": null, "infrared_active_frequencies_cm-1": null, "permittivity_that_each_adds": null, "other_optical_frequencies_cm-1": null, "highest_polar_longitudinal_frequency_cm-1": null}, "ground_state": {"method": "r²SCAN+rVV10", "program": "dft", "energy_above_hull_meV_per_atom": 29, "magnetic_order": "none"}, "notes_on_the_results": {"notes": ["The numbers that follow are only as calculated, and are too unsure to count as results. In r²SCAN+rVV10 the gap is only 0.10 eV, just under our limit of 0.1 eV, below which the response to a field may not be converged.", "Electronic permittivity ε∞, with the ions held: 49.70 in the plane of a and b and 48.34 along c, with a mean of 49.25. Well below the gap and above the vibrations, the mean gives a refractive index of 7.018, and the birefringence is 0.097, with the lower index for a field along c. The least direct gap is only 0.12 eV in r²SCAN+rVV10, whose gaps are usually too narrow, so the electronic permittivity and the figures that grow with it may be too large. In our tests r²SCAN's ε∞ was 7% above measurement in GaAs, but 29% in Cu₂O, whose band edge has d states.", "Born charges in e, as means over directions, with their range over an element's sites: Sn +6.61 to +7.00, Te −6.60 to −6.37, S −7.87.", "The static permittivity is too unsure to count as a result. A vibration at Γ is imaginary, at 41i cm⁻¹, so in r²SCAN+rVV10 the crystal would distort, unless zero-point motion or heat holds it. The ions' response holds only at a minimum. Moving the atoms along the vibration at 41i cm⁻¹ would lower the space group to Cm, or further, depending on how its components are combined. From the electrons and the real vibrations alone, the static permittivity would be 87.7 in the plane of a and b and 489 along c, with a mean of 222. That leaves out a polar vibration that came out imaginary or at zero, so a real crystal's value may be far higher for a field along that vibration's dipole.", "Optical vibrations at Γ, without the longitudinal shift, run from 41i to 186 cm⁻¹, and number 27. The lowest optical vibration's kinetic energy is 50% Sn, 38% Te and 13% S, and the highest one's 77% S and 15% Sn. With the field that a long polar wave brings, the highest frequency in any direction is 193 cm⁻¹, and that vibration's kinetic energy is 86% S and 12% Sn.", "By site, the lowest vibration's kinetic energy is 21% Sn1, 18% Sn3, 13% S and 13% Te2.", "Spin–orbit coupling closes the gap in r²SCAN+rVV10, so these values, which leave it out, may be far off.", "The remaining notes are on the crystal's structure and ground state.", "In r²SCAN+rVV10, a gap as narrow as this crystal's is often half the real one, or less."]}, "run_times": {"this_property": ["r²SCAN+rVV10 finite-difference Γ-point phonons with their ground state, 2 runs (10 atoms): 97 s (169 k-points) and 7.2 min (675 k-points) on 16 vCPUs.", "r²SCAN DFPT permittivity and Born charges with their ground state (10 atoms, 169 k-points, 968-point k-mesh for the density and further k-points of its own for the field's response): 8.7 min on 16 vCPUs (Intel Xeon).", "Together these used 4.7 vCPU-hours."]}}